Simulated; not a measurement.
{"material": "amorphous La₀.₇Y₀.₃O₁.₂₉N₀.₁₄ on SiGe₃", "family": "amorphous insulators on silicon, germanium and other cubic channels", "design": {"channel": "SiGe3", "host": "La", "guest": "Y", "share": 0.3, "nitrogen": 0.1}, "what": "one cell of amorphous La₀.₇Y₀.₃O₁.₂₉N₀.₁₄", "formula": "La28Y12N6O51", "method": "Quenched from the melt with the learned potential PET-MAD, which also gave the vibrations, and relaxed with its cell in r²SCAN (our DFT code). The gap with vibrations is from one snapshot, so its difference from the gap at rest is noisy. A gap is at Γ. It passes over one filled level for every 20 anions, and up to as many empty ones that are spread over fewer than ten atoms. The optical permittivity is from r²SCAN in VASP.", "check_against_measurements": {"summary": "This method failed its check, against internal photoemission from one group on 12 channels and photoemission from seven groups on silicon. Between channels, a change in the insulator's conduction edge over the channel's valence edge was 0.68 eV off (root mean square), where 0.5 was allowed and predicting no change gives 0.70. A change of insulator was 0.69 eV off for electrons, against 0.64, and 0.87 for holes, against 0.92. Without silica, both were about twice as far off as predicting no change. Against internal photoemission, the conduction edges of insulators other than silica lay 0.5 eV too low on silicon, on average, and 0.5 eV too high on germanium. Barriers for holes were 0.7 eV too high on average, and Al₂O₃'s and HfO₂'s on silicon 0.9 to 2.3 eV too high. Nine of the alloy channels weren't compared, SiGe among them. The channel's gap, which the barrier for electrons subtracts, is unchecked, as are the density, the permittivity and the bonds.", "properties": {}}, "caveats": ["By our own rule, a cell is partly crystallised if its cations' strongest Bragg peak is over half a perfect crystal's. Glassy ones have 0.15 to 0.4 of it, and some lie between.", "The hybrid's gaps of these glasses can miss those of real films by about 2 eV either way. Silica's is 9.9 eV against a measured 8.9 (Afanas'ev and Stesmans, 2000)."], "quench_ps": 14.1, "partly_crystallised": false, "density_g_cm3": 5.541, "optical_permittivity_zz": 4.277, "gap_ev": {"r2scan": 2.469, "hse06": 3.25, "dielectric_dependent_pbe0": 3.859, "dielectric_dependent_pbe0_with_vibrations": 3.492}, "cations": {"La": {"anions_around": 5.893, "median_bond_angstrom": 2.464}, "Y": {"anions_around": 5.583, "median_bond_angstrom": 2.276}}, "largest_force_left_ev_angstrom": 0.02, "structure_from_learned_potential": {"lattice_angstrom": [[12.037, 0.0, 0.0], [0.0, 12.037, 0.0], [0.0, 0.0, 12.037]], "sites_fractional": [["La", 0.8703, 0.8255, 0.4436], ["O", 0.2993, 0.4353, 0.472], ["N", 0.4926, 0.1122, 0.0795], ["Y", 0.9729, 0.6988, 0.9459], ["La", 0.2574, 0.3096, 0.6133], ["La", 0.6315, 0.0211, 0.2109], ["Y", 0.1565, 0.5468, 0.4919], ["La", 0.4654, 0.5113, 0.5833], ["O", 0.223, 0.0788, 0.2416], ["O", 0.0719, 0.6068, 0.6409], ["O", 0.6763, 0.1762, 0.3184], ["La", 0.688, 0.7935, 0.9704], ["O", 0.0396, 0.8538, 0.5396], ["Y", 0.4498, 0.0315, 0.9039], ["O", 0.4864, 0.3558, 0.9621], ["La", 0.9228, 0.9696, 0.1453], ["La", 0.7403, 0.6756, 0.6889], ["O", 0.3295, 0.4376, 0.7503], ["La", 0.0104, 0.4524, 0.7386], ["Y", 0.4624, 0.3048, 0.7905], ["O", 0.1078, 0.7962, 0.037], ["O", 0.7038, 0.1974, 0.5846], ["Y", 0.9051, 0.2054, 0.952], ["O", 0.9801, 0.1286, 0.2631], ["Y", 0.1789, 0.874, 0.8952], ["La", 0.3857, 0.277, 0.1077], ["O", 0.6609, 0.3623, 0.1083], ["O", 0.0242, 0.8151, 0.8084], ["La", 0.8093, 0.4625, 0.469], ["La", 0.6395, 0.4913, 0.9495], ["La", 0.1418, 0.9566, 0.3861], ["O", 0.8015, 0.6584, 0.5], ["Y", 0.4764, 0.7689, 0.7972], ["O", 0.7874, 0.6429, 0.8838], ["La", 0.9826, 0.9807, 0.6709], ["La", 0.0763, 0.2466, 0.4103], ["O", 0.5944, 0.4326, 0.7548], ["La", 0.8205, 0.1062, 0.4441], ["O", 0.6123, 0.4354, 0.4604], ["N", 0.7755, 0.1061, 0.0721], ["La", 0.0964, 0.4563, 0.0926], ["O", 0.0363, 0.0814, 0.005], ["O", 0.2889, 0.744, 0.8208], ["O", 0.9676, 0.3058, 0.0848], ["O", 0.3386, 0.1706, 0.7749], ["Y", 0.637, 0.2121, 0.9972], ["La", 0.5406, 0.237, 0.4501], ["O", 0.8313, 0.4634, 0.6746], ["O", 0.0097, 0.2491, 0.8011], ["N", 0.2859, 0.5551, 0.1002], ["O", 0.1736, 0.3354, 0.2411], ["O", 0.0831, 0.3872, 0.5601], ["La", 0.5958, 0.4787, 0.259], ["O", 0.9824, 0.6113, 0.1157], ["La", 0.3412, 0.9638, 0.1521], ["La", 0.6375, 0.0134, 0.6681], ["O", 0.58, 0.1532, 0.8254], ["N", 0.2629, 0.8279, 0.2734], ["O", 0.3017, 0.6554, 0.5381], ["O", 0.2789, 0.0105, 0.9665], ["N", 0.8059, 0.9479, 0.5834], ["O", 0.4449, 0.3519, 0.2744], ["O", 0.5137, 0.0549, 0.5244], ["O", 0.5509, 0.667, 0.6587], ["O", 0.4568, 0.941, 0.7421], ["La", 0.3966, 0.7807, 0.4], ["O", 0.8528, 0.8048, 0.057], ["La", 0.4482, 0.697, 0.1162], ["La", 0.1777, 0.7667, 0.6469], ["O", 0.276, 0.8898, 0.5109], ["La", 0.8192, 0.2894, 0.2157], ["N", 0.7916, 0.4888, 0.2779], ["La", 0.1718, 0.1566, 0.8676], ["O", 0.7637, 0.309, 0.8913], ["O", 0.7908, 0.9473, 0.3012], ["O", 0.1411, 0.57, 0.3155], ["La", 0.8296, 0.6586, 0.2081], ["O", 0.2325, 0.1576, 0.5034], ["O", 0.2121, 0.2769, 0.0134], ["Y", 0.7273, 0.3215, 0.7169], ["O", 0.1719, 0.9866, 0.741], ["O", 0.6626, 0.8286, 0.7872], ["O", 0.0034, 0.8272, 0.2843], ["Y", 0.3041, 0.4774, 0.2844], ["O", 0.4987, 0.8701, 0.2364], ["O", 0.6447, 0.6379, 0.1125], ["La", 0.3391, 0.0348, 0.616], ["O", 0.0837, 0.5423, 0.9041], ["O", 0.0049, 0.0859, 0.5044], ["La", 0.2944, 0.5568, 0.901], ["O", 0.49, 0.627, 0.9266], ["O", 0.4445, 0.6097, 0.2975], ["Y", 0.1115, 0.1842, 0.1465], ["O", 0.8881, 0.2948, 0.4062], ["O", 0.4929, 0.8612, 0.9733], ["Y", 0.1308, 0.7186, 0.2032], ["O", 0.4529, 0.3076, 0.6022]]}, "structure_after_r2scan": {"lattice_angstrom": [[12.164, -0.063, 0.1], [-0.063, 11.928, 0.343], [0.1, 0.343, 12.108]], "sites_fractional": [["La", 0.873, 0.8212, 0.4556], ["O", 0.2862, 0.4292, 0.4695], ["N", 0.4985, 0.1054, 0.0768], ["Y", 0.9741, 0.6981, 0.9436], ["La", 0.2533, 0.3011, 0.6168], ["La", 0.6307, 0.0213, 0.2226], ["Y", 0.151, 0.5475, 0.4893], ["La", 0.4501, 0.5143, 0.5669], ["O", 0.2652, 0.1076, 0.2194], ["O", 0.0618, 0.6108, 0.6294], ["O", 0.6773, 0.1823, 0.3186], ["La", 0.6914, 0.7907, 0.9565], ["O", 0.0448, 0.871, 0.5346], ["Y", 0.4551, 0.0335, 0.9015], ["O", 0.4881, 0.3511, 0.9573], ["La", 0.9198, 0.9667, 0.1504], ["La", 0.7149, 0.6397, 0.6898], ["O", 0.3257, 0.431, 0.7444], ["La", 0.004, 0.4533, 0.7415], ["Y", 0.4641, 0.3101, 0.7873], ["O", 0.1107, 0.7932, 0.0363], ["O", 0.7091, 0.2076, 0.5784], ["Y", 0.9115, 0.211, 0.9616], ["O", 0.0171, 0.0905, 0.28], ["Y", 0.1861, 0.869, 0.8901], ["La", 0.3875, 0.2672, 0.1162], ["O", 0.6539, 0.3633, 0.1087], ["O", 0.0353, 0.8138, 0.805], ["La", 0.798, 0.4563, 0.4689], ["La", 0.6379, 0.49, 0.9515], ["La", 0.1543, 0.9852, 0.3974], ["O", 0.7885, 0.6536, 0.5102], ["Y", 0.4738, 0.7667, 0.7894], ["O", 0.7893, 0.6346, 0.8848], ["La", 0.9862, 0.9891, 0.672], ["La", 0.0767, 0.2672, 0.4171], ["O", 0.6036, 0.4387, 0.7502], ["La", 0.8262, 0.1099, 0.4426], ["O", 0.6036, 0.4409, 0.4576], ["N", 0.7799, 0.1074, 0.0788], ["La", 0.0995, 0.4607, 0.0932], ["O", 0.0398, 0.086, 0.0177], ["O", 0.289, 0.7397, 0.8155], ["O", 0.9721, 0.3063, 0.0938], ["O", 0.3505, 0.1663, 0.7863], ["Y", 0.6399, 0.2108, 0.9977], ["La", 0.5414, 0.2399, 0.4499], ["O", 0.8292, 0.4531, 0.6709], ["O", 0.0182, 0.2528, 0.811], ["N", 0.2965, 0.5477, 0.096], ["O", 0.169, 0.3364, 0.2441], ["O", 0.0812, 0.3873, 0.5709], ["La", 0.5874, 0.4838, 0.2591], ["O", 0.9795, 0.6081, 0.1143], ["La", 0.3418, 0.9601, 0.1478], ["La", 0.6436, 0.0113, 0.6634], ["O", 0.5955, 0.1639, 0.8202], ["N", 0.2414, 0.8414, 0.285], ["O", 0.2912, 0.6502, 0.5346], ["O", 0.2851, 0.0017, 0.9621], ["N", 0.8138, 0.9573, 0.5835], ["O", 0.4428, 0.3476, 0.2804], ["O", 0.5218, 0.0538, 0.5243], ["O", 0.5276, 0.6645, 0.6493], ["O", 0.4645, 0.9466, 0.7449], ["La", 0.3845, 0.781, 0.3975], ["O", 0.8536, 0.8094, 0.0449], ["La", 0.4467, 0.6951, 0.1063], ["La", 0.1727, 0.7641, 0.646], ["O", 0.2852, 0.8936, 0.5217], ["La", 0.8114, 0.3065, 0.2114], ["N", 0.7792, 0.4919, 0.2797], ["La", 0.1785, 0.1566, 0.8771], ["O", 0.7719, 0.3145, 0.8979], ["O", 0.7901, 0.9487, 0.3097], ["O", 0.1418, 0.5674, 0.3116], ["La", 0.8286, 0.6646, 0.2025], ["O", 0.237, 0.1528, 0.4971], ["O", 0.2183, 0.2807, 0.015], ["Y", 0.7242, 0.3108, 0.7256], ["O", 0.1743, 0.9991, 0.744], ["O", 0.6574, 0.8126, 0.7736], ["O", 0.9671, 0.7912, 0.2784], ["Y", 0.3017, 0.473, 0.2823], ["O", 0.4908, 0.8704, 0.2415], ["O", 0.6342, 0.6391, 0.1063], ["La", 0.3465, 0.0376, 0.6207], ["O", 0.0847, 0.5431, 0.9026], ["O", 0.0043, 0.1122, 0.5189], ["La", 0.3009, 0.5451, 0.8981], ["O", 0.4893, 0.6225, 0.9183], ["O", 0.4343, 0.6083, 0.3016], ["Y", 0.117, 0.1851, 0.1528], ["O", 0.894, 0.3013, 0.3904], ["O", 0.4951, 0.8543, 0.9693], ["Y", 0.1184, 0.7249, 0.2097], ["O", 0.4463, 0.3042, 0.6012]]}, "run_times": ["r²SCAN and HSE06 on the channel's crystal in our DFT code (8 atoms): 227 s on 16 vCPUs (AMD EPYC).", "melt, quench and vibrations of the glass with PET-MAD, 6 runs (97 atoms): 717 to 2,381 s each on 4 vCPUs (AMD EPYC, Intel Xeon).", "r²SCAN relaxation of the glass in our DFT code, 6 runs (97 atoms): 294 to 892 s each on 16 vCPUs (AMD EPYC, Intel Xeon).", "levels of the glass in our DFT code, once with HSE06 and twice with dielectric-dependent PBE0, 6 runs (97 atoms): 298 to 905 s each on 16 vCPUs (AMD EPYC, Intel Xeon).", "melt and quench of the insulator on the channel with PET-MAD, 10 runs (215 atoms): 1,024 to 1,356 s each on 16 vCPUs (AMD EPYC).", "r²SCAN relaxation of the stack in our DFT code, 10 runs (215 atoms): 287 to 851 s each on 16 vCPUs (AMD EPYC, Intel Xeon)."]}